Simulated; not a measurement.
{"formula": "CsNdP4O12", "space_group": "P2_1/c", "property": "Bader charges", "method": {"name": "r²SCAN, with Bader's analysis of the density", "program": "our DFT code", "known_error": "In our tests on ten compounds of lanthanides with 4f in the core, our DFT code's charge on the lanthanide was 0.03 to 0.08 e higher than VASP's, and no other element's differed by more."}, "notes": ["Sites are numbered by element in the order of the structure's list, and are given only where an element's atoms differ by 0.05 e or more.", "A Bader charge is not an oxidation state: in a salt it's usually smaller, and in an alloy it also counts how the atoms share the space.", "Our own script averages the atoms' charges, and gives any maximum of the density on a bond between two like atoms of a non-metal or metalloid to those atoms.", "The remaining notes are on the crystal's structure and ground state.", "Nd is calculated as trivalent, with its 4f electrons held in the core, so their moment and levels are left out. Its PAW file is pslibrary's, regenerated with an added f projector that was set by agreement with VASP.", "The gap in r²SCAN is usually too narrow, but the 4f levels that are left out, above all Pr's and Tb's, can really lie inside a wide gap, and make the real one narrower still."], "values": {"mean_charges_e": {"Cs": 0.92, "Nd": 2.41, "P": 3.87, "O": -1.57}, "charges_of_unlike_sites_e": {"O1": -1.59, "O2": -1.55, "O3": -1.55, "O4": -1.55, "O5": -1.61, "O6": -1.61, "O7": -1.6, "O8": -1.55, "O9": -1.55, "O10": -1.55, "O11": -1.54, "O12": -1.55}, "mean_basin_volumes_Å3": {"Cs": 35.7, "Nd": 15.9, "P": 2.9, "O": 16.0}}, "structure": {"cell": {"a": 10.494, "b": 9.077, "c": 13.041, "beta": 124.07}, "sites": [["Cs", "4e", 0.2259, 0.0644, 0.0406], ["Nd", "4e", 0.317, 0.7264, 0.8184], ["P", "4e", 0.0317, 0.0294, 0.2848], ["P", "4e", 0.1992, 0.6029, 0.0254], ["P", "4e", 0.3246, 0.1751, 0.3642], ["P", "4e", 0.3846, 0.0945, 0.741], ["O", "4e", 0.0443, 0.5401, 0.9038], ["O", "4e", 0.0754, 0.5809, 0.7246], ["O", "4e", 0.123, 0.5975, 0.2943], ["O", "4e", 0.1609, 0.7055, 0.0936], ["O", "4e", 0.1596, 0.1579, 0.3451], ["O", "4e", 0.2649, 0.0505, 0.5993], ["O", "4e", 0.2767, 0.2063, 0.756], ["O", "4e", 0.3002, 0.6577, 0.9873], ["O", "4e", 0.3693, 0.0364, 0.3315], ["O", "4e", 0.4224, 0.5356, 0.3227], ["O", "4e", 0.4275, 0.2453, 0.4872], ["O", "4e", 0.4868, 0.6794, 0.7473]], "relaxed_in": "r²SCAN", "starting_structure": "a measured one from the Crystallography Open Database"}, "ground_state": {"method": "r²SCAN", "program": "our DFT code", "energy_above_hull_meV_per_atom": 0, "magnetic_order_without_4f_moments": "none"}, "run_times": {"this_property": ["Our DFT code, r²SCAN single point with Bader charges (72 atoms, 36 k-points): 2.8 min on 16 vCPUs (Intel Xeon)."]}}